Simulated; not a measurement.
{"formula": "Pd2ZrIn", "space_group": "Fm-3m", "property": "surface energy and work function", "of": {"face": "(1 1 1)", "termination": "half a plane of In, with Pd at 0.95 Å beneath it as cut"}, "method": {"name": "r²SCAN on a slab", "program": "dft", "known_error": "In our r²SCAN tests, work functions were 0.2 eV too low on average and up to 0.7 (37 faces of 16 crystals), and five elements' mean surface energies within 21% of measurement; compounds' are untested."}, "notes": ["The surface stress is rough: in our test on one face of a metal, it went from 0.8 to 1.9 N/m with the mesh and the thickness.", "The cut leaves half of one plane on each side, and a face that ends in a whole plane can have very different values.", "The cut breaks 21.3 Pd–In (2.85 Å), 16.0 Pd–Pd (3.29 Å), 16.0 Zr–In (3.29 Å) and 10.7 Pd–Zr (2.85 Å) bonds per nm², for the two new faces together.", "The slab is bare and stoichiometric. A learned potential (PET-OMat) chose its cut and starting positions, from which r²SCAN relaxed it. A reconstruction may have been missed, and no other thickness was tried."], "values": {"surface_energy_J_per_m2": 1.56, "work_function_eV": 4.55, "tensile_surface_stress_averaged_over_directions_N_per_m": 1.7, "outer_atoms_move_out_from_slab_middle_A": {"In": -0.17}}, "structure": {"cell": {"a": 6.581}, "sites": [["Pd", "8c", 0.25, 0.25, 0.25], ["Zr", "4a", 0, 0, 0], ["In", "4b", 0.5, 0.5, 0.5]], "relaxed_in": "r²SCAN", "starting_structure": "a calculated one from the Materials Cloud three-dimensional crystals database, as copied in the data set Massive Atomic Diversity", "slab": {"atoms": 32, "thickness_A": 15.2, "surface_cell": {"a": 4.65, "b": 8.06, "gamma": 90.0}}}, "ground_state": {"method": "r²SCAN", "program": "dft", "energy_above_hull_meV_per_atom": 0, "magnetic_order": "none"}, "notes_on_the_results": {"notes": ["Another cut of this face gives 1.64 J/m², as the mean of its two sides."]}, "run_times": {"this_property": ["The learned potential PET-OMat, first guess at the structure, which DFT may not use (4 atoms): 12 s on 4 vCPUs (AMD EPYC).", "The learned potential PET-OMat, screening and relaxations of candidate slabs, 3 runs (at most 112 atoms): from 26 s (1 face) to 61 s (8 faces) on 16 vCPUs, summing to 1.9 min.", "r²SCAN relaxation in a fixed cell, 5 runs (cell with vacuum): from 16 s (20 atoms, 64 k-points, 4 steps) to 70 s (28 atoms, 48 k-points, 5 steps) on 16 vCPUs (AMD EPYC), summing to 2.9 min.", "r²SCAN single point, 6 runs: from 19 s (16 atoms, 144 k-points, cell with vacuum) to 44 s (32 atoms, 84 k-points, cell with vacuum) on 16 vCPUs (AMD EPYC), summing to 3.2 min.", "r²SCAN single point, 3 runs (4 atoms): from 39 s (2,880 k-points) to 86 s (3,024 k-points) on 4 vCPUs (AMD EPYC), summing to 2.8 min.", "Together these used 2.3 vCPU-hours.", "These runs were for 5 cuts of its faces together."]}}